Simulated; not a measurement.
{"series": "the Si vacancy in a stack of HfSiO₄ on Si(001), by its depth at interface 1, the upper (001) face of Si under HfSiO₄", "what_changes": "its depth, and with it the local bonds and strain, and the potential of any built-in field, which in a glass is an accident of this small cell", "about": "These values are gathered from the members' own records, and the series may have further members that aren't given here. A pair of members is compared in the methods that have both. The methods disagree on it if two put it in opposite orders, each by more than any stated margin, and it's otherwise too close to tell if one is within that margin. Signs are counted likewise. A percentage is null where the mean size is within the margin. Agreement between methods doesn't show that they're right.", "quantities": [{"quantity": "the level +2/+1, in eV over the valence edge of Si", "methods_and_checks": ["Plane-wave PAW DFT, with waves that fade out about a cutoff of 510 eV and end at 561, the one k-point (¼, ¼, ¼) and 0.01 eV of Gaussian smearing. The meta-GGA r²SCAN and the screened hybrid HSE06 each relaxed all the atoms, at a fixed lattice. Each cell is a periodic stack of 200 to 350 atoms or so, and a charge's images are corrected for in a model of layered dielectrics. Each charge has the lowest form that a search found near that site with the charge kept at the defect. Where a level lies outside the stack's gap, one of its charges is only metastable, and may lie several eV over a form that gives its carrier to the bands. A layer's band edges are calculated apart, in the same functional on a k-mesh, and lined up by the potential at its inner atoms. They are the bulk material's, and lack a thin layer's confinement, though a monolayer's are those of the lone sheet. A crystal's have r²SCAN's shift from spin–orbit coupling, which nothing else has, and a glass's lie in the tails of its bands. Against 10 measured levels of dangling bonds at Si and SiC under SiO₂, HSE06 was 0.58 eV off on average (28% of the gap). That failed our check, as it did no better between like cases than predicting no change. On Si its +1/0 levels were on average 0.31 eV too low (28%), and its 0/−1 levels 0.13 eV too high (12%). On SiC those of a C adatom over a second-layer C, which may not be the measured centre, were 2.01 eV too high (62%). Against 46 measured levels of main-group defects in bulk crystals, placed in the middle of such stacks' channels, HSE06 gave a value for 43, and was 0.13 eV off on average (7% of the gap). That missed our marks, but beat predicting no change between like cases. Against 24 measured levels of transition metals placed likewise, HSE06 was 0.18 eV off on average (13% of the gap). That passed our check. Against 9 measured levels in insulators, which are less surely assigned, HSE06 gave a value for 7, and was 0.54 eV off on average (8% of the insulator's calculated gap), mostly too low. That missed our marks, but beat predicting no change between like cases. Against 36 measured valence offsets at insulators, HSE06 was 0.73 eV off on average (36% of their size), mostly too low. That missed our marks, but beat predicting no change between like cases. HSE06's isotropic hyperfine couplings were a median of 22% from 9 measured ones. That missed our marks, but beat predicting no change between like cases."], "members": [{"member": "8.6 Å into the Si from interface 1, the upper (001) face of Si under HfSiO₄ (at Si50, which was bonded to four Si)", "note": "In r²SCAN charge +2 lies 0.17 eV lower, by its relaxation alone, once the defect has moved to a site nearby, which isn't counted here. In HSE06's charge −1 a neighbouring Si has moved into the vacant site and left its own, which makes another defect. So a level between such a charge and another joins two different defects. A cell of twice the area moves HSE06's energy of charge −1 by +0.17 eV, so the values aren't converged to better than that.", "HSE06": -0.23, "HISS": -0.12, "TASK": -0.51, "r²SCAN": -0.4}, {"member": "4.6 Å into the Si from interface 1, the upper (001) face of Si under HfSiO₄ (at Si73, which was bonded to four Si)", "note": "In r²SCAN charge +2 lies 1.06 eV lower, by its relaxation alone, once the defect has moved to a site nearby, which isn't counted here. In r²SCAN charge +1 lies 0.34 eV lower, by its relaxation alone, once the defect has moved to a site nearby, which isn't counted here. In r²SCAN charge 0 lies 0.79 eV lower, by its relaxation alone, once the defect has moved to a site nearby, which isn't counted here. In r²SCAN charge −1 lies 0.22 eV lower, by its relaxation alone, once the defect has moved to a site nearby, which isn't counted here. In r²SCAN charge −2 lies 0.57 eV lower, by its relaxation alone, once the defect has moved to a site nearby, which isn't counted here. In charge −2 the atoms ended in different forms in HSE06 and r²SCAN, so part of their difference is one of structure. A cell of twice the area moves HSE06's energy of charge +1 by +0.17 eV and −1 by +0.17 eV, so the values aren't converged to better than that.", "HSE06": -0.17, "HISS": -0.07, "TASK": -0.37, "r²SCAN": -0.28}, {"member": "1.8 Å into the Si from interface 1, the upper (001) face of Si under HfSiO₄ (at Si90, which was bonded to four Si)", "note": "In r²SCAN charge +2 lies 1.67 eV lower, by its relaxation alone, once the defect has moved to a site nearby, which isn't counted here. In r²SCAN charge −1 lies 0.32 eV lower, by its relaxation alone, once the defect has moved to a site nearby, which isn't counted here. In HSE06's charge +2, +1 and 0 a neighbouring O has moved into the vacant site and left its own, which makes another defect. So a level between such a charge and another joins two different defects. In HSE06's charge −1 and −2 a neighbouring Si has moved into the vacant site and left its own, which makes another defect. So a level between such a charge and another joins two different defects. In HSE06 these atoms have left their sites in the clean stack, by up to 3.3 Å: in charge 0, O107. The energies and levels of such a charge include that rearrangement. In HSE06's charge −1 the defect's rebonding has left Si95 short of a bond, about 4 Å away and 1.7 Å into the Si from interface 1, the upper (001) face of Si under HfSiO₄. In charge −1 an unpaired electron is centred there. A carrier on such an atom counts as staying at the defect, but the place given doesn't follow it there. A cell of twice the area moves HSE06's energy of charge −1 by +0.21 eV and −2 by +0.35 eV, so the values aren't converged to better than that. In a cell of twice the area, charge −1 and −2 relaxed to other bonds, which is part of its change there. ", "HSE06": 0.01, "HISS": 0.09, "TASK": -0.21, "r²SCAN": -0.19}], "agreement": {"margin": 0.05, "HISS against HSE06": {"on_each_member's_sign": {"agree": 2, "disagree": 0, "too_close_to_tell": 1}, "on_each_pair's_order": {"agree": 2, "disagree": 0, "too_close_to_tell": 1}, "mean_difference": 0.0967, "mean_absolute_difference_as_percent_of_the_mean_size": 70.7, "mean_absolute_difference_in_changes_between_members_as_percent_of_their_mean_size": 12.5}, "TASK against HSE06": {"on_each_member's_sign": {"agree": 2, "disagree": 0, "too_close_to_tell": 1}, "on_each_pair's_order": {"agree": 3, "disagree": 0}, "mean_difference": -0.233, "mean_absolute_difference_as_percent_of_the_mean_size": 170.7, "mean_absolute_difference_in_changes_between_members_as_percent_of_their_mean_size": 33.3}, "r²SCAN against HSE06": {"on_each_member's_sign": {"agree": 2, "disagree": 0, "too_close_to_tell": 1}, "on_each_pair's_order": {"agree": 3, "disagree": 0}, "mean_difference": -0.16, "mean_absolute_difference_as_percent_of_the_mean_size": 117.1, "mean_absolute_difference_in_changes_between_members_as_percent_of_their_mean_size": 37.5}}}, {"quantity": "the level +1/0, in eV over the valence edge of Si", "methods_and_checks": ["Plane-wave PAW DFT, with waves that fade out about a cutoff of 510 eV and end at 561, the one k-point (¼, ¼, ¼) and 0.01 eV of Gaussian smearing. The meta-GGA r²SCAN and the screened hybrid HSE06 each relaxed all the atoms, at a fixed lattice. Each cell is a periodic stack of 200 to 350 atoms or so, and a charge's images are corrected for in a model of layered dielectrics. Each charge has the lowest form that a search found near that site with the charge kept at the defect. Where a level lies outside the stack's gap, one of its charges is only metastable, and may lie several eV over a form that gives its carrier to the bands. A layer's band edges are calculated apart, in the same functional on a k-mesh, and lined up by the potential at its inner atoms. They are the bulk material's, and lack a thin layer's confinement, though a monolayer's are those of the lone sheet. A crystal's have r²SCAN's shift from spin–orbit coupling, which nothing else has, and a glass's lie in the tails of its bands. Against 10 measured levels of dangling bonds at Si and SiC under SiO₂, HSE06 was 0.58 eV off on average (28% of the gap). That failed our check, as it did no better between like cases than predicting no change. On Si its +1/0 levels were on average 0.31 eV too low (28%), and its 0/−1 levels 0.13 eV too high (12%). On SiC those of a C adatom over a second-layer C, which may not be the measured centre, were 2.01 eV too high (62%). Against 46 measured levels of main-group defects in bulk crystals, placed in the middle of such stacks' channels, HSE06 gave a value for 43, and was 0.13 eV off on average (7% of the gap). That missed our marks, but beat predicting no change between like cases. Against 24 measured levels of transition metals placed likewise, HSE06 was 0.18 eV off on average (13% of the gap). That passed our check. Against 9 measured levels in insulators, which are less surely assigned, HSE06 gave a value for 7, and was 0.54 eV off on average (8% of the insulator's calculated gap), mostly too low. That missed our marks, but beat predicting no change between like cases. Against 36 measured valence offsets at insulators, HSE06 was 0.73 eV off on average (36% of their size), mostly too low. That missed our marks, but beat predicting no change between like cases. HSE06's isotropic hyperfine couplings were a median of 22% from 9 measured ones. That missed our marks, but beat predicting no change between like cases."], "members": [{"member": "8.6 Å into the Si from interface 1, the upper (001) face of Si under HfSiO₄ (at Si50, which was bonded to four Si)", "note": "In r²SCAN charge +2 lies 0.17 eV lower, by its relaxation alone, once the defect has moved to a site nearby, which isn't counted here. In HSE06's charge −1 a neighbouring Si has moved into the vacant site and left its own, which makes another defect. So a level between such a charge and another joins two different defects. A cell of twice the area moves HSE06's energy of charge −1 by +0.17 eV, so the values aren't converged to better than that.", "HSE06": 0.11, "HISS": 0.49, "TASK": -0.19, "r²SCAN": 0.05}, {"member": "4.6 Å into the Si from interface 1, the upper (001) face of Si under HfSiO₄ (at Si73, which was bonded to four Si)", "note": "In r²SCAN charge +2 lies 1.06 eV lower, by its relaxation alone, once the defect has moved to a site nearby, which isn't counted here. In r²SCAN charge +1 lies 0.34 eV lower, by its relaxation alone, once the defect has moved to a site nearby, which isn't counted here. In r²SCAN charge 0 lies 0.79 eV lower, by its relaxation alone, once the defect has moved to a site nearby, which isn't counted here. In r²SCAN charge −1 lies 0.22 eV lower, by its relaxation alone, once the defect has moved to a site nearby, which isn't counted here. In r²SCAN charge −2 lies 0.57 eV lower, by its relaxation alone, once the defect has moved to a site nearby, which isn't counted here. In charge −2 the atoms ended in different forms in HSE06 and r²SCAN, so part of their difference is one of structure. A cell of twice the area moves HSE06's energy of charge +1 by +0.17 eV and −1 by +0.17 eV, so the values aren't converged to better than that.", "HSE06": 0.01, "HISS": 0.28, "TASK": -0.19, "r²SCAN": -0.05}, {"member": "1.8 Å into the Si from interface 1, the upper (001) face of Si under HfSiO₄ (at Si90, which was bonded to four Si)", "note": "In r²SCAN charge +2 lies 1.67 eV lower, by its relaxation alone, once the defect has moved to a site nearby, which isn't counted here. In r²SCAN charge −1 lies 0.32 eV lower, by its relaxation alone, once the defect has moved to a site nearby, which isn't counted here. In HSE06's charge +2, +1 and 0 a neighbouring O has moved into the vacant site and left its own, which makes another defect. So a level between such a charge and another joins two different defects. In HSE06's charge −1 and −2 a neighbouring Si has moved into the vacant site and left its own, which makes another defect. So a level between such a charge and another joins two different defects. In HSE06 these atoms have left their sites in the clean stack, by up to 3.3 Å: in charge 0, O107. The energies and levels of such a charge include that rearrangement. In HSE06's charge −1 the defect's rebonding has left Si95 short of a bond, about 4 Å away and 1.7 Å into the Si from interface 1, the upper (001) face of Si under HfSiO₄. In charge −1 an unpaired electron is centred there. A carrier on such an atom counts as staying at the defect, but the place given doesn't follow it there. A cell of twice the area moves HSE06's energy of charge −1 by +0.21 eV and −2 by +0.35 eV, so the values aren't converged to better than that. In a cell of twice the area, charge −1 and −2 relaxed to other bonds, which is part of its change there. ", "HSE06": 0.65, "HISS": 0.95, "TASK": 0.52, "r²SCAN": 0.43}], "agreement": {"margin": 0.05, "HISS against HSE06": {"on_each_member's_sign": {"agree": 2, "disagree": 0, "too_close_to_tell": 1}, "on_each_pair's_order": {"agree": 3, "disagree": 0}, "mean_difference": 0.317, "mean_absolute_difference_as_percent_of_the_mean_size": 123.4, "mean_absolute_difference_in_changes_between_members_as_percent_of_their_mean_size": 17.2}, "TASK against HSE06": {"on_each_member's_sign": {"agree": 1, "disagree": 1, "too_close_to_tell": 1}, "on_each_pair's_order": {"agree": 2, "disagree": 0, "too_close_to_tell": 1}, "mean_difference": -0.21, "mean_absolute_difference_as_percent_of_the_mean_size": 81.8, "mean_absolute_difference_in_changes_between_members_as_percent_of_their_mean_size": 26.6}, "r²SCAN against HSE06": {"on_each_member's_sign": {"agree": 1, "disagree": 0, "too_close_to_tell": 2}, "on_each_pair's_order": {"agree": 3, "disagree": 0}, "mean_difference": -0.113, "mean_absolute_difference_as_percent_of_the_mean_size": 44.2, "mean_absolute_difference_in_changes_between_members_as_percent_of_their_mean_size": 25.0}}}, {"quantity": "the level 0/−1, in eV over the valence edge of Si", "methods_and_checks": ["Plane-wave PAW DFT, with waves that fade out about a cutoff of 510 eV and end at 561, the one k-point (¼, ¼, ¼) and 0.01 eV of Gaussian smearing. The meta-GGA r²SCAN and the screened hybrid HSE06 each relaxed all the atoms, at a fixed lattice. Each cell is a periodic stack of 200 to 350 atoms or so, and a charge's images are corrected for in a model of layered dielectrics. Each charge has the lowest form that a search found near that site with the charge kept at the defect. Where a level lies outside the stack's gap, one of its charges is only metastable, and may lie several eV over a form that gives its carrier to the bands. A layer's band edges are calculated apart, in the same functional on a k-mesh, and lined up by the potential at its inner atoms. They are the bulk material's, and lack a thin layer's confinement, though a monolayer's are those of the lone sheet. A crystal's have r²SCAN's shift from spin–orbit coupling, which nothing else has, and a glass's lie in the tails of its bands. Against 10 measured levels of dangling bonds at Si and SiC under SiO₂, HSE06 was 0.58 eV off on average (28% of the gap). That failed our check, as it did no better between like cases than predicting no change. On Si its +1/0 levels were on average 0.31 eV too low (28%), and its 0/−1 levels 0.13 eV too high (12%). On SiC those of a C adatom over a second-layer C, which may not be the measured centre, were 2.01 eV too high (62%). Against 46 measured levels of main-group defects in bulk crystals, placed in the middle of such stacks' channels, HSE06 gave a value for 43, and was 0.13 eV off on average (7% of the gap). That missed our marks, but beat predicting no change between like cases. Against 24 measured levels of transition metals placed likewise, HSE06 was 0.18 eV off on average (13% of the gap). That passed our check. Against 9 measured levels in insulators, which are less surely assigned, HSE06 gave a value for 7, and was 0.54 eV off on average (8% of the insulator's calculated gap), mostly too low. That missed our marks, but beat predicting no change between like cases. Against 36 measured valence offsets at insulators, HSE06 was 0.73 eV off on average (36% of their size), mostly too low. That missed our marks, but beat predicting no change between like cases. HSE06's isotropic hyperfine couplings were a median of 22% from 9 measured ones. That missed our marks, but beat predicting no change between like cases."], "members": [{"member": "8.6 Å into the Si from interface 1, the upper (001) face of Si under HfSiO₄ (at Si50, which was bonded to four Si)", "note": "In r²SCAN charge +2 lies 0.17 eV lower, by its relaxation alone, once the defect has moved to a site nearby, which isn't counted here. In HSE06's charge −1 a neighbouring Si has moved into the vacant site and left its own, which makes another defect. So a level between such a charge and another joins two different defects. A cell of twice the area moves HSE06's energy of charge −1 by +0.17 eV, so the values aren't converged to better than that.", "HSE06": 0.65, "HISS": 0.82, "TASK": 0.49, "r²SCAN": 0.4}, {"member": "4.6 Å into the Si from interface 1, the upper (001) face of Si under HfSiO₄ (at Si73, which was bonded to four Si)", "note": "In r²SCAN charge +2 lies 1.06 eV lower, by its relaxation alone, once the defect has moved to a site nearby, which isn't counted here. In r²SCAN charge +1 lies 0.34 eV lower, by its relaxation alone, once the defect has moved to a site nearby, which isn't counted here. In r²SCAN charge 0 lies 0.79 eV lower, by its relaxation alone, once the defect has moved to a site nearby, which isn't counted here. In r²SCAN charge −1 lies 0.22 eV lower, by its relaxation alone, once the defect has moved to a site nearby, which isn't counted here. In r²SCAN charge −2 lies 0.57 eV lower, by its relaxation alone, once the defect has moved to a site nearby, which isn't counted here. In charge −2 the atoms ended in different forms in HSE06 and r²SCAN, so part of their difference is one of structure. A cell of twice the area moves HSE06's energy of charge +1 by +0.17 eV and −1 by +0.17 eV, so the values aren't converged to better than that.", "HSE06": 0.79, "HISS": 1.0, "r²SCAN": 0.51}, {"member": "3.1 Å into the Si from interface 1, the upper (001) face of Si under HfSiO₄ (at Si87, which was bonded to four Si)", "note": "In r²SCAN charge −2 lies 0.35 eV lower, by its relaxation alone, once the defect has moved to a site nearby, which isn't counted here. In HSE06 these atoms have left their sites in the clean stack, by up to 2.2 Å: in charge 0 and −1, Si92 and Si103. The energies and levels of such a charge include that rearrangement. In HSE06's charge 0 and −1 one of the stack's own H atoms has left its bond (Si103–H114), which makes another defect. Its energy and levels include that reaction."}, {"member": "1.8 Å into the Si from interface 1, the upper (001) face of Si under HfSiO₄ (at Si90, which was bonded to four Si)", "note": "In HSE06 these two charges are never the lowest together. In r²SCAN charge +2 lies 1.67 eV lower, by its relaxation alone, once the defect has moved to a site nearby, which isn't counted here. In r²SCAN charge −1 lies 0.32 eV lower, by its relaxation alone, once the defect has moved to a site nearby, which isn't counted here. In HSE06's charge +2, +1 and 0 a neighbouring O has moved into the vacant site and left its own, which makes another defect. So a level between such a charge and another joins two different defects. In HSE06's charge −1 and −2 a neighbouring Si has moved into the vacant site and left its own, which makes another defect. So a level between such a charge and another joins two different defects. In HSE06 these atoms have left their sites in the clean stack, by up to 3.3 Å: in charge 0, O107. The energies and levels of such a charge include that rearrangement. In HSE06's charge −1 the defect's rebonding has left Si95 short of a bond, about 4 Å away and 1.7 Å into the Si from interface 1, the upper (001) face of Si under HfSiO₄. In charge −1 an unpaired electron is centred there. A carrier on such an atom counts as staying at the defect, but the place given doesn't follow it there. A cell of twice the area moves HSE06's energy of charge −1 by +0.21 eV and −2 by +0.35 eV, so the values aren't converged to better than that. In a cell of twice the area, charge −1 and −2 relaxed to other bonds, which is part of its change there. ", "HSE06": 0.99, "TASK": 0.13, "r²SCAN": 0.55}, {"member": "0.4 Å into the Si from interface 1, the upper (001) face of Si under HfSiO₄ (at Si101, which was bonded to two O and two Si)", "note": "In HSE06 these two charges are never the lowest together. In HSE06 these atoms have left their sites in the clean stack, by up to 2.5 Å: in charge 0, −1 and −2, O112 and Si219. The energies and levels of such a charge include that rearrangement. In charge −2 the atoms ended in different forms in HSE06 and r²SCAN, so part of their difference is one of structure. A cell of twice the area moves HSE06's energy of charge 0 by +0.21 eV and −2 by +0.31 eV, so the values aren't converged to better than that. In a cell of twice the area, charge −1 and −2 relaxed to other bonds, which is part of its change there.", "HSE06": 1.66, "HISS": 1.87, "TASK": 1.24, "r²SCAN": 1.19}]}, {"quantity": "the level −1/−2, in eV over the valence edge of Si", "methods_and_checks": ["Plane-wave PAW DFT, with waves that fade out about a cutoff of 510 eV and end at 561, the one k-point (¼, ¼, ¼) and 0.01 eV of Gaussian smearing. The meta-GGA r²SCAN and the screened hybrid HSE06 each relaxed all the atoms, at a fixed lattice. Each cell is a periodic stack of 200 to 350 atoms or so, and a charge's images are corrected for in a model of layered dielectrics. Each charge has the lowest form that a search found near that site with the charge kept at the defect. Where a level lies outside the stack's gap, one of its charges is only metastable, and may lie several eV over a form that gives its carrier to the bands. A layer's band edges are calculated apart, in the same functional on a k-mesh, and lined up by the potential at its inner atoms. They are the bulk material's, and lack a thin layer's confinement, though a monolayer's are those of the lone sheet. A crystal's have r²SCAN's shift from spin–orbit coupling, which nothing else has, and a glass's lie in the tails of its bands. Against 10 measured levels of dangling bonds at Si and SiC under SiO₂, HSE06 was 0.58 eV off on average (28% of the gap). That failed our check, as it did no better between like cases than predicting no change. On Si its +1/0 levels were on average 0.31 eV too low (28%), and its 0/−1 levels 0.13 eV too high (12%). On SiC those of a C adatom over a second-layer C, which may not be the measured centre, were 2.01 eV too high (62%). Against 46 measured levels of main-group defects in bulk crystals, placed in the middle of such stacks' channels, HSE06 gave a value for 43, and was 0.13 eV off on average (7% of the gap). That missed our marks, but beat predicting no change between like cases. Against 24 measured levels of transition metals placed likewise, HSE06 was 0.18 eV off on average (13% of the gap). That passed our check. Against 9 measured levels in insulators, which are less surely assigned, HSE06 gave a value for 7, and was 0.54 eV off on average (8% of the insulator's calculated gap), mostly too low. That missed our marks, but beat predicting no change between like cases. Against 36 measured valence offsets at insulators, HSE06 was 0.73 eV off on average (36% of their size), mostly too low. That missed our marks, but beat predicting no change between like cases. HSE06's isotropic hyperfine couplings were a median of 22% from 9 measured ones. That missed our marks, but beat predicting no change between like cases."], "members": [{"member": "8.6 Å into the Si from interface 1, the upper (001) face of Si under HfSiO₄ (at Si50, which was bonded to four Si)", "note": "In r²SCAN charge +2 lies 0.17 eV lower, by its relaxation alone, once the defect has moved to a site nearby, which isn't counted here. In HSE06's charge −1 a neighbouring Si has moved into the vacant site and left its own, which makes another defect. So a level between such a charge and another joins two different defects. A cell of twice the area moves HSE06's energy of charge −1 by +0.17 eV, so the values aren't converged to better than that.", "HSE06": 1.02, "HISS": 1.41, "r²SCAN": 0.79}, {"member": "4.6 Å into the Si from interface 1, the upper (001) face of Si under HfSiO₄ (at Si73, which was bonded to four Si)", "note": "In r²SCAN charge +2 lies 1.06 eV lower, by its relaxation alone, once the defect has moved to a site nearby, which isn't counted here. In r²SCAN charge +1 lies 0.34 eV lower, by its relaxation alone, once the defect has moved to a site nearby, which isn't counted here. In r²SCAN charge 0 lies 0.79 eV lower, by its relaxation alone, once the defect has moved to a site nearby, which isn't counted here. In r²SCAN charge −1 lies 0.22 eV lower, by its relaxation alone, once the defect has moved to a site nearby, which isn't counted here. In r²SCAN charge −2 lies 0.57 eV lower, by its relaxation alone, once the defect has moved to a site nearby, which isn't counted here. In charge −2 the atoms ended in different forms in HSE06 and r²SCAN, so part of their difference is one of structure. A cell of twice the area moves HSE06's energy of charge +1 by +0.17 eV and −1 by +0.17 eV, so the values aren't converged to better than that.", "HSE06": 1.06, "HISS": 1.4, "TASK": 0.93, "r²SCAN": 0.82}, {"member": "1.8 Å into the Si from interface 1, the upper (001) face of Si under HfSiO₄ (at Si90, which was bonded to four Si)", "note": "In HSE06 these two charges are never the lowest together. In r²SCAN charge +2 lies 1.67 eV lower, by its relaxation alone, once the defect has moved to a site nearby, which isn't counted here. In r²SCAN charge −1 lies 0.32 eV lower, by its relaxation alone, once the defect has moved to a site nearby, which isn't counted here. In HSE06's charge +2, +1 and 0 a neighbouring O has moved into the vacant site and left its own, which makes another defect. So a level between such a charge and another joins two different defects. In HSE06's charge −1 and −2 a neighbouring Si has moved into the vacant site and left its own, which makes another defect. So a level between such a charge and another joins two different defects. In HSE06 these atoms have left their sites in the clean stack, by up to 3.3 Å: in charge 0, O107. The energies and levels of such a charge include that rearrangement. In HSE06's charge −1 the defect's rebonding has left Si95 short of a bond, about 4 Å away and 1.7 Å into the Si from interface 1, the upper (001) face of Si under HfSiO₄. In charge −1 an unpaired electron is centred there. A carrier on such an atom counts as staying at the defect, but the place given doesn't follow it there. A cell of twice the area moves HSE06's energy of charge −1 by +0.21 eV and −2 by +0.35 eV, so the values aren't converged to better than that. In a cell of twice the area, charge −1 and −2 relaxed to other bonds, which is part of its change there. ", "HSE06": 0.84, "TASK": 0.71}, {"member": "0.4 Å into the Si from interface 1, the upper (001) face of Si under HfSiO₄ (at Si101, which was bonded to two O and two Si)", "note": "In HSE06 these two charges are never the lowest together. In HSE06 these atoms have left their sites in the clean stack, by up to 2.5 Å: in charge 0, −1 and −2, O112 and Si219. The energies and levels of such a charge include that rearrangement. In charge −2 the atoms ended in different forms in HSE06 and r²SCAN, so part of their difference is one of structure. A cell of twice the area moves HSE06's energy of charge 0 by +0.21 eV and −2 by +0.31 eV, so the values aren't converged to better than that. In a cell of twice the area, charge −1 and −2 relaxed to other bonds, which is part of its change there.", "r²SCAN": 0.6}]}, {"quantity": "the formation energy of charge +2, in eV, with atoms exchanged with their elements and the Fermi level at the valence edge of Si", "methods_and_checks": ["Plane-wave PAW DFT, with waves that fade out about a cutoff of 510 eV and end at 561, the one k-point (¼, ¼, ¼) and 0.01 eV of Gaussian smearing. The meta-GGA r²SCAN and the screened hybrid HSE06 each relaxed all the atoms, at a fixed lattice. Each cell is a periodic stack of 200 to 350 atoms or so, and a charge's images are corrected for in a model of layered dielectrics. Each charge has the lowest form that a search found near that site with the charge kept at the defect. Where a level lies outside the stack's gap, one of its charges is only metastable, and may lie several eV over a form that gives its carrier to the bands. A layer's band edges are calculated apart, in the same functional on a k-mesh, and lined up by the potential at its inner atoms. They are the bulk material's, and lack a thin layer's confinement, though a monolayer's are those of the lone sheet. A crystal's have r²SCAN's shift from spin–orbit coupling, which nothing else has, and a glass's lie in the tails of its bands. Against 10 measured levels of dangling bonds at Si and SiC under SiO₂, HSE06 was 0.58 eV off on average (28% of the gap). That failed our check, as it did no better between like cases than predicting no change. On Si its +1/0 levels were on average 0.31 eV too low (28%), and its 0/−1 levels 0.13 eV too high (12%). On SiC those of a C adatom over a second-layer C, which may not be the measured centre, were 2.01 eV too high (62%). Against 46 measured levels of main-group defects in bulk crystals, placed in the middle of such stacks' channels, HSE06 gave a value for 43, and was 0.13 eV off on average (7% of the gap). That missed our marks, but beat predicting no change between like cases. Against 24 measured levels of transition metals placed likewise, HSE06 was 0.18 eV off on average (13% of the gap). That passed our check. Against 9 measured levels in insulators, which are less surely assigned, HSE06 gave a value for 7, and was 0.54 eV off on average (8% of the insulator's calculated gap), mostly too low. That missed our marks, but beat predicting no change between like cases. Against 36 measured valence offsets at insulators, HSE06 was 0.73 eV off on average (36% of their size), mostly too low. That missed our marks, but beat predicting no change between like cases. HSE06's isotropic hyperfine couplings were a median of 22% from 9 measured ones. That missed our marks, but beat predicting no change between like cases."], "members": [{"member": "8.6 Å into the Si from interface 1, the upper (001) face of Si under HfSiO₄ (at Si50, which was bonded to four Si)", "note": "In r²SCAN charge +2 lies 0.17 eV lower, by its relaxation alone, once the defect has moved to a site nearby, which isn't counted here. In HSE06's charge −1 a neighbouring Si has moved into the vacant site and left its own, which makes another defect. So a level between such a charge and another joins two different defects. A cell of twice the area moves HSE06's energy of charge −1 by +0.17 eV, so the values aren't converged to better than that.", "HSE06": 4.21, "HISS": 4.32, "r²SCAN": 4.31}, {"member": "4.6 Å into the Si from interface 1, the upper (001) face of Si under HfSiO₄ (at Si73, which was bonded to four Si)", "note": "In r²SCAN charge +2 lies 1.06 eV lower, by its relaxation alone, once the defect has moved to a site nearby, which isn't counted here. In r²SCAN charge +1 lies 0.34 eV lower, by its relaxation alone, once the defect has moved to a site nearby, which isn't counted here. In r²SCAN charge 0 lies 0.79 eV lower, by its relaxation alone, once the defect has moved to a site nearby, which isn't counted here. In r²SCAN charge −1 lies 0.22 eV lower, by its relaxation alone, once the defect has moved to a site nearby, which isn't counted here. In r²SCAN charge −2 lies 0.57 eV lower, by its relaxation alone, once the defect has moved to a site nearby, which isn't counted here. In charge −2 the atoms ended in different forms in HSE06 and r²SCAN, so part of their difference is one of structure. A cell of twice the area moves HSE06's energy of charge +1 by +0.17 eV and −1 by +0.17 eV, so the values aren't converged to better than that.", "HSE06": 3.42, "HISS": 3.65, "r²SCAN": 3.5}, {"member": "1.8 Å into the Si from interface 1, the upper (001) face of Si under HfSiO₄ (at Si90, which was bonded to four Si)", "note": "In r²SCAN charge +2 lies 1.67 eV lower, by its relaxation alone, once the defect has moved to a site nearby, which isn't counted here. In r²SCAN charge −1 lies 0.32 eV lower, by its relaxation alone, once the defect has moved to a site nearby, which isn't counted here. In HSE06's charge +2, +1 and 0 a neighbouring O has moved into the vacant site and left its own, which makes another defect. So a level between such a charge and another joins two different defects. In HSE06's charge −1 and −2 a neighbouring Si has moved into the vacant site and left its own, which makes another defect. So a level between such a charge and another joins two different defects. In HSE06 these atoms have left their sites in the clean stack, by up to 3.3 Å: in charge 0, O107. The energies and levels of such a charge include that rearrangement. In HSE06's charge −1 the defect's rebonding has left Si95 short of a bond, about 4 Å away and 1.7 Å into the Si from interface 1, the upper (001) face of Si under HfSiO₄. In charge −1 an unpaired electron is centred there. A carrier on such an atom counts as staying at the defect, but the place given doesn't follow it there. A cell of twice the area moves HSE06's energy of charge −1 by +0.21 eV and −2 by +0.35 eV, so the values aren't converged to better than that. In a cell of twice the area, charge −1 and −2 relaxed to other bonds, which is part of its change there. ", "HSE06": 2.27, "HISS": 2.18, "r²SCAN": 2.68}], "agreement": {"margin": 0.05, "all methods": {"on_each_member's_sign": {"agree": 3, "disagree": 0}, "on_each_pair's_order": {"agree": 3, "disagree": 0}}, "HISS against HSE06": {"on_each_member's_sign": {"agree": 3, "disagree": 0}, "on_each_pair's_order": {"agree": 3, "disagree": 0}, "mean_difference": 0.0833, "mean_absolute_difference_as_percent_of_the_mean_size": 4.3, "mean_absolute_difference_in_changes_between_members_as_percent_of_their_mean_size": 16.5}, "r²SCAN against HSE06": {"on_each_member's_sign": {"agree": 3, "disagree": 0}, "on_each_pair's_order": {"agree": 3, "disagree": 0}, "mean_difference": 0.197, "mean_absolute_difference_as_percent_of_the_mean_size": 6.0, "mean_absolute_difference_in_changes_between_members_as_percent_of_their_mean_size": 17.0}}}, {"quantity": "the formation energy of charge +1, in eV, with atoms exchanged with their elements and the Fermi level at the valence edge of Si", "methods_and_checks": ["Plane-wave PAW DFT, with waves that fade out about a cutoff of 510 eV and end at 561, the one k-point (¼, ¼, ¼) and 0.01 eV of Gaussian smearing. The meta-GGA r²SCAN and the screened hybrid HSE06 each relaxed all the atoms, at a fixed lattice. Each cell is a periodic stack of 200 to 350 atoms or so, and a charge's images are corrected for in a model of layered dielectrics. Each charge has the lowest form that a search found near that site with the charge kept at the defect. Where a level lies outside the stack's gap, one of its charges is only metastable, and may lie several eV over a form that gives its carrier to the bands. A layer's band edges are calculated apart, in the same functional on a k-mesh, and lined up by the potential at its inner atoms. They are the bulk material's, and lack a thin layer's confinement, though a monolayer's are those of the lone sheet. A crystal's have r²SCAN's shift from spin–orbit coupling, which nothing else has, and a glass's lie in the tails of its bands. Against 10 measured levels of dangling bonds at Si and SiC under SiO₂, HSE06 was 0.58 eV off on average (28% of the gap). That failed our check, as it did no better between like cases than predicting no change. On Si its +1/0 levels were on average 0.31 eV too low (28%), and its 0/−1 levels 0.13 eV too high (12%). On SiC those of a C adatom over a second-layer C, which may not be the measured centre, were 2.01 eV too high (62%). Against 46 measured levels of main-group defects in bulk crystals, placed in the middle of such stacks' channels, HSE06 gave a value for 43, and was 0.13 eV off on average (7% of the gap). That missed our marks, but beat predicting no change between like cases. Against 24 measured levels of transition metals placed likewise, HSE06 was 0.18 eV off on average (13% of the gap). That passed our check. Against 9 measured levels in insulators, which are less surely assigned, HSE06 gave a value for 7, and was 0.54 eV off on average (8% of the insulator's calculated gap), mostly too low. That missed our marks, but beat predicting no change between like cases. Against 36 measured valence offsets at insulators, HSE06 was 0.73 eV off on average (36% of their size), mostly too low. That missed our marks, but beat predicting no change between like cases. HSE06's isotropic hyperfine couplings were a median of 22% from 9 measured ones. That missed our marks, but beat predicting no change between like cases."], "members": [{"member": "8.6 Å into the Si from interface 1, the upper (001) face of Si under HfSiO₄ (at Si50, which was bonded to four Si)", "note": "In r²SCAN charge +2 lies 0.17 eV lower, by its relaxation alone, once the defect has moved to a site nearby, which isn't counted here. In HSE06's charge −1 a neighbouring Si has moved into the vacant site and left its own, which makes another defect. So a level between such a charge and another joins two different defects. A cell of twice the area moves HSE06's energy of charge −1 by +0.17 eV, so the values aren't converged to better than that.", "HSE06": 3.98, "HISS": 4.2, "r²SCAN": 3.91}, {"member": "4.6 Å into the Si from interface 1, the upper (001) face of Si under HfSiO₄ (at Si73, which was bonded to four Si)", "note": "In r²SCAN charge +2 lies 1.06 eV lower, by its relaxation alone, once the defect has moved to a site nearby, which isn't counted here. In r²SCAN charge +1 lies 0.34 eV lower, by its relaxation alone, once the defect has moved to a site nearby, which isn't counted here. In r²SCAN charge 0 lies 0.79 eV lower, by its relaxation alone, once the defect has moved to a site nearby, which isn't counted here. In r²SCAN charge −1 lies 0.22 eV lower, by its relaxation alone, once the defect has moved to a site nearby, which isn't counted here. In r²SCAN charge −2 lies 0.57 eV lower, by its relaxation alone, once the defect has moved to a site nearby, which isn't counted here. In charge −2 the atoms ended in different forms in HSE06 and r²SCAN, so part of their difference is one of structure. A cell of twice the area moves HSE06's energy of charge +1 by +0.17 eV and −1 by +0.17 eV, so the values aren't converged to better than that.", "HSE06": 3.26, "HISS": 3.58, "r²SCAN": 3.22}, {"member": "1.8 Å into the Si from interface 1, the upper (001) face of Si under HfSiO₄ (at Si90, which was bonded to four Si)", "note": "In r²SCAN charge +2 lies 1.67 eV lower, by its relaxation alone, once the defect has moved to a site nearby, which isn't counted here. In r²SCAN charge −1 lies 0.32 eV lower, by its relaxation alone, once the defect has moved to a site nearby, which isn't counted here. In HSE06's charge +2, +1 and 0 a neighbouring O has moved into the vacant site and left its own, which makes another defect. So a level between such a charge and another joins two different defects. In HSE06's charge −1 and −2 a neighbouring Si has moved into the vacant site and left its own, which makes another defect. So a level between such a charge and another joins two different defects. In HSE06 these atoms have left their sites in the clean stack, by up to 3.3 Å: in charge 0, O107. The energies and levels of such a charge include that rearrangement. In HSE06's charge −1 the defect's rebonding has left Si95 short of a bond, about 4 Å away and 1.7 Å into the Si from interface 1, the upper (001) face of Si under HfSiO₄. In charge −1 an unpaired electron is centred there. A carrier on such an atom counts as staying at the defect, but the place given doesn't follow it there. A cell of twice the area moves HSE06's energy of charge −1 by +0.21 eV and −2 by +0.35 eV, so the values aren't converged to better than that. In a cell of twice the area, charge −1 and −2 relaxed to other bonds, which is part of its change there. ", "HSE06": 2.29, "HISS": 2.26, "r²SCAN": 2.49}], "agreement": {"margin": 0.05, "all methods": {"on_each_member's_sign": {"agree": 3, "disagree": 0}, "on_each_pair's_order": {"agree": 3, "disagree": 0}}, "HISS against HSE06": {"on_each_member's_sign": {"agree": 3, "disagree": 0}, "on_each_pair's_order": {"agree": 3, "disagree": 0}, "mean_difference": 0.17, "mean_absolute_difference_as_percent_of_the_mean_size": 6.0, "mean_absolute_difference_in_changes_between_members_as_percent_of_their_mean_size": 20.7}, "r²SCAN against HSE06": {"on_each_member's_sign": {"agree": 3, "disagree": 0}, "on_each_pair's_order": {"agree": 3, "disagree": 0}, "mean_difference": 0.03, "mean_absolute_difference_as_percent_of_the_mean_size": 3.3, "mean_absolute_difference_in_changes_between_members_as_percent_of_their_mean_size": 16.0}}}, {"quantity": "the formation energy of charge 0, in eV, with atoms exchanged with their elements", "methods_and_checks": ["Plane-wave PAW DFT, with waves that fade out about a cutoff of 510 eV and end at 561, the one k-point (¼, ¼, ¼) and 0.01 eV of Gaussian smearing. The meta-GGA r²SCAN and the screened hybrid HSE06 each relaxed all the atoms, at a fixed lattice. Each cell is a periodic stack of 200 to 350 atoms or so, and a charge's images are corrected for in a model of layered dielectrics. Each charge has the lowest form that a search found near that site with the charge kept at the defect. Where a level lies outside the stack's gap, one of its charges is only metastable, and may lie several eV over a form that gives its carrier to the bands. A layer's band edges are calculated apart, in the same functional on a k-mesh, and lined up by the potential at its inner atoms. They are the bulk material's, and lack a thin layer's confinement, though a monolayer's are those of the lone sheet. A crystal's have r²SCAN's shift from spin–orbit coupling, which nothing else has, and a glass's lie in the tails of its bands. Against 10 measured levels of dangling bonds at Si and SiC under SiO₂, HSE06 was 0.58 eV off on average (28% of the gap). That failed our check, as it did no better between like cases than predicting no change. On Si its +1/0 levels were on average 0.31 eV too low (28%), and its 0/−1 levels 0.13 eV too high (12%). On SiC those of a C adatom over a second-layer C, which may not be the measured centre, were 2.01 eV too high (62%). Against 46 measured levels of main-group defects in bulk crystals, placed in the middle of such stacks' channels, HSE06 gave a value for 43, and was 0.13 eV off on average (7% of the gap). That missed our marks, but beat predicting no change between like cases. Against 24 measured levels of transition metals placed likewise, HSE06 was 0.18 eV off on average (13% of the gap). That passed our check. Against 9 measured levels in insulators, which are less surely assigned, HSE06 gave a value for 7, and was 0.54 eV off on average (8% of the insulator's calculated gap), mostly too low. That missed our marks, but beat predicting no change between like cases. Against 36 measured valence offsets at insulators, HSE06 was 0.73 eV off on average (36% of their size), mostly too low. That missed our marks, but beat predicting no change between like cases. HSE06's isotropic hyperfine couplings were a median of 22% from 9 measured ones. That missed our marks, but beat predicting no change between like cases."], "members": [{"member": "8.6 Å into the Si from interface 1, the upper (001) face of Si under HfSiO₄ (at Si50, which was bonded to four Si)", "note": "In r²SCAN charge +2 lies 0.17 eV lower, by its relaxation alone, once the defect has moved to a site nearby, which isn't counted here. In HSE06's charge −1 a neighbouring Si has moved into the vacant site and left its own, which makes another defect. So a level between such a charge and another joins two different defects. A cell of twice the area moves HSE06's energy of charge −1 by +0.17 eV, so the values aren't converged to better than that.", "HSE06": 4.1, "HISS": 4.69, "r²SCAN": 3.96}, {"member": "4.6 Å into the Si from interface 1, the upper (001) face of Si under HfSiO₄ (at Si73, which was bonded to four Si)", "note": "In r²SCAN charge +2 lies 1.06 eV lower, by its relaxation alone, once the defect has moved to a site nearby, which isn't counted here. In r²SCAN charge +1 lies 0.34 eV lower, by its relaxation alone, once the defect has moved to a site nearby, which isn't counted here. In r²SCAN charge 0 lies 0.79 eV lower, by its relaxation alone, once the defect has moved to a site nearby, which isn't counted here. In r²SCAN charge −1 lies 0.22 eV lower, by its relaxation alone, once the defect has moved to a site nearby, which isn't counted here. In r²SCAN charge −2 lies 0.57 eV lower, by its relaxation alone, once the defect has moved to a site nearby, which isn't counted here. In charge −2 the atoms ended in different forms in HSE06 and r²SCAN, so part of their difference is one of structure. A cell of twice the area moves HSE06's energy of charge +1 by +0.17 eV and −1 by +0.17 eV, so the values aren't converged to better than that.", "HSE06": 3.27, "HISS": 3.86, "r²SCAN": 3.17}, {"member": "3.1 Å into the Si from interface 1, the upper (001) face of Si under HfSiO₄ (at Si87, which was bonded to four Si)", "note": "In r²SCAN charge −2 lies 0.35 eV lower, by its relaxation alone, once the defect has moved to a site nearby, which isn't counted here. In HSE06 these atoms have left their sites in the clean stack, by up to 2.2 Å: in charge 0 and −1, Si92 and Si103. The energies and levels of such a charge include that rearrangement. In HSE06's charge 0 and −1 one of the stack's own H atoms has left its bond (Si103–H114), which makes another defect. Its energy and levels include that reaction.", "HSE06": 2.4, "HISS": 2.61, "r²SCAN": 2.36}, {"member": "1.8 Å into the Si from interface 1, the upper (001) face of Si under HfSiO₄ (at Si90, which was bonded to four Si)", "note": "In r²SCAN charge +2 lies 1.67 eV lower, by its relaxation alone, once the defect has moved to a site nearby, which isn't counted here. In r²SCAN charge −1 lies 0.32 eV lower, by its relaxation alone, once the defect has moved to a site nearby, which isn't counted here. In HSE06's charge +2, +1 and 0 a neighbouring O has moved into the vacant site and left its own, which makes another defect. So a level between such a charge and another joins two different defects. In HSE06's charge −1 and −2 a neighbouring Si has moved into the vacant site and left its own, which makes another defect. So a level between such a charge and another joins two different defects. In HSE06 these atoms have left their sites in the clean stack, by up to 3.3 Å: in charge 0, O107. The energies and levels of such a charge include that rearrangement. In HSE06's charge −1 the defect's rebonding has left Si95 short of a bond, about 4 Å away and 1.7 Å into the Si from interface 1, the upper (001) face of Si under HfSiO₄. In charge −1 an unpaired electron is centred there. A carrier on such an atom counts as staying at the defect, but the place given doesn't follow it there. A cell of twice the area moves HSE06's energy of charge −1 by +0.21 eV and −2 by +0.35 eV, so the values aren't converged to better than that. In a cell of twice the area, charge −1 and −2 relaxed to other bonds, which is part of its change there. ", "HSE06": 2.94, "HISS": 3.21, "r²SCAN": 2.92}, {"member": "0.4 Å into the Si from interface 1, the upper (001) face of Si under HfSiO₄ (at Si101, which was bonded to two O and two Si)", "note": "In HSE06 these atoms have left their sites in the clean stack, by up to 2.5 Å: in charge 0, −1 and −2, O112 and Si219. The energies and levels of such a charge include that rearrangement. In charge −2 the atoms ended in different forms in HSE06 and r²SCAN, so part of their difference is one of structure. A cell of twice the area moves HSE06's energy of charge 0 by +0.21 eV and −2 by +0.31 eV, so the values aren't converged to better than that. In a cell of twice the area, charge −1 and −2 relaxed to other bonds, which is part of its change there.", "HSE06": 2.24, "HISS": 2.5, "r²SCAN": 2.3}], "agreement": {"margin": 0.05, "all methods": {"on_each_member's_sign": {"agree": 5, "disagree": 0}, "on_each_pair's_order": {"agree": 10, "disagree": 0}}, "HISS against HSE06": {"on_each_member's_sign": {"agree": 5, "disagree": 0}, "on_each_pair's_order": {"agree": 10, "disagree": 0}, "mean_difference": 0.384, "mean_absolute_difference_as_percent_of_the_mean_size": 12.8, "mean_absolute_difference_in_changes_between_members_as_percent_of_their_mean_size": 23.7}, "r²SCAN against HSE06": {"on_each_member's_sign": {"agree": 5, "disagree": 0}, "on_each_pair's_order": {"agree": 10, "disagree": 0}, "mean_difference": -0.048, "mean_absolute_difference_as_percent_of_the_mean_size": 2.4, "mean_absolute_difference_in_changes_between_members_as_percent_of_their_mean_size": 10.5}}}, {"quantity": "the formation energy of charge −1, in eV, with atoms exchanged with their elements and the Fermi level at the valence edge of Si", "methods_and_checks": ["Plane-wave PAW DFT, with waves that fade out about a cutoff of 510 eV and end at 561, the one k-point (¼, ¼, ¼) and 0.01 eV of Gaussian smearing. The meta-GGA r²SCAN and the screened hybrid HSE06 each relaxed all the atoms, at a fixed lattice. Each cell is a periodic stack of 200 to 350 atoms or so, and a charge's images are corrected for in a model of layered dielectrics. Each charge has the lowest form that a search found near that site with the charge kept at the defect. Where a level lies outside the stack's gap, one of its charges is only metastable, and may lie several eV over a form that gives its carrier to the bands. A layer's band edges are calculated apart, in the same functional on a k-mesh, and lined up by the potential at its inner atoms. They are the bulk material's, and lack a thin layer's confinement, though a monolayer's are those of the lone sheet. A crystal's have r²SCAN's shift from spin–orbit coupling, which nothing else has, and a glass's lie in the tails of its bands. Against 10 measured levels of dangling bonds at Si and SiC under SiO₂, HSE06 was 0.58 eV off on average (28% of the gap). That failed our check, as it did no better between like cases than predicting no change. On Si its +1/0 levels were on average 0.31 eV too low (28%), and its 0/−1 levels 0.13 eV too high (12%). On SiC those of a C adatom over a second-layer C, which may not be the measured centre, were 2.01 eV too high (62%). Against 46 measured levels of main-group defects in bulk crystals, placed in the middle of such stacks' channels, HSE06 gave a value for 43, and was 0.13 eV off on average (7% of the gap). That missed our marks, but beat predicting no change between like cases. Against 24 measured levels of transition metals placed likewise, HSE06 was 0.18 eV off on average (13% of the gap). That passed our check. Against 9 measured levels in insulators, which are less surely assigned, HSE06 gave a value for 7, and was 0.54 eV off on average (8% of the insulator's calculated gap), mostly too low. That missed our marks, but beat predicting no change between like cases. Against 36 measured valence offsets at insulators, HSE06 was 0.73 eV off on average (36% of their size), mostly too low. That missed our marks, but beat predicting no change between like cases. HSE06's isotropic hyperfine couplings were a median of 22% from 9 measured ones. That missed our marks, but beat predicting no change between like cases."], "members": [{"member": "8.6 Å into the Si from interface 1, the upper (001) face of Si under HfSiO₄ (at Si50, which was bonded to four Si)", "note": "In r²SCAN charge +2 lies 0.17 eV lower, by its relaxation alone, once the defect has moved to a site nearby, which isn't counted here. In HSE06's charge −1 a neighbouring Si has moved into the vacant site and left its own, which makes another defect. So a level between such a charge and another joins two different defects. A cell of twice the area moves HSE06's energy of charge −1 by +0.17 eV, so the values aren't converged to better than that.", "HSE06": 4.74, "HISS": 5.51, "r²SCAN": 4.36}, {"member": "4.6 Å into the Si from interface 1, the upper (001) face of Si under HfSiO₄ (at Si73, which was bonded to four Si)", "note": "In r²SCAN charge +2 lies 1.06 eV lower, by its relaxation alone, once the defect has moved to a site nearby, which isn't counted here. In r²SCAN charge +1 lies 0.34 eV lower, by its relaxation alone, once the defect has moved to a site nearby, which isn't counted here. In r²SCAN charge 0 lies 0.79 eV lower, by its relaxation alone, once the defect has moved to a site nearby, which isn't counted here. In r²SCAN charge −1 lies 0.22 eV lower, by its relaxation alone, once the defect has moved to a site nearby, which isn't counted here. In r²SCAN charge −2 lies 0.57 eV lower, by its relaxation alone, once the defect has moved to a site nearby, which isn't counted here. In charge −2 the atoms ended in different forms in HSE06 and r²SCAN, so part of their difference is one of structure. A cell of twice the area moves HSE06's energy of charge +1 by +0.17 eV and −1 by +0.17 eV, so the values aren't converged to better than that.", "HSE06": 4.06, "HISS": 4.86, "r²SCAN": 3.68}, {"member": "3.1 Å into the Si from interface 1, the upper (001) face of Si under HfSiO₄ (at Si87, which was bonded to four Si)", "note": "In r²SCAN charge −2 lies 0.35 eV lower, by its relaxation alone, once the defect has moved to a site nearby, which isn't counted here. In HSE06 these atoms have left their sites in the clean stack, by up to 2.2 Å: in charge 0 and −1, Si92 and Si103. The energies and levels of such a charge include that rearrangement. In HSE06's charge 0 and −1 one of the stack's own H atoms has left its bond (Si103–H114), which makes another defect. Its energy and levels include that reaction.", "HSE06": 3.76, "HISS": 4.31, "r²SCAN": 3.39}, {"member": "1.8 Å into the Si from interface 1, the upper (001) face of Si under HfSiO₄ (at Si90, which was bonded to four Si)", "note": "In r²SCAN charge +2 lies 1.67 eV lower, by its relaxation alone, once the defect has moved to a site nearby, which isn't counted here. In r²SCAN charge −1 lies 0.32 eV lower, by its relaxation alone, once the defect has moved to a site nearby, which isn't counted here. In HSE06's charge +2, +1 and 0 a neighbouring O has moved into the vacant site and left its own, which makes another defect. So a level between such a charge and another joins two different defects. In HSE06's charge −1 and −2 a neighbouring Si has moved into the vacant site and left its own, which makes another defect. So a level between such a charge and another joins two different defects. In HSE06 these atoms have left their sites in the clean stack, by up to 3.3 Å: in charge 0, O107. The energies and levels of such a charge include that rearrangement. In HSE06's charge −1 the defect's rebonding has left Si95 short of a bond, about 4 Å away and 1.7 Å into the Si from interface 1, the upper (001) face of Si under HfSiO₄. In charge −1 an unpaired electron is centred there. A carrier on such an atom counts as staying at the defect, but the place given doesn't follow it there. A cell of twice the area moves HSE06's energy of charge −1 by +0.21 eV and −2 by +0.35 eV, so the values aren't converged to better than that. In a cell of twice the area, charge −1 and −2 relaxed to other bonds, which is part of its change there. ", "HSE06": 3.93, "HISS": 4.44, "r²SCAN": 3.47}, {"member": "0.4 Å into the Si from interface 1, the upper (001) face of Si under HfSiO₄ (at Si101, which was bonded to two O and two Si)", "note": "In HSE06 these atoms have left their sites in the clean stack, by up to 2.5 Å: in charge 0, −1 and −2, O112 and Si219. The energies and levels of such a charge include that rearrangement. In charge −2 the atoms ended in different forms in HSE06 and r²SCAN, so part of their difference is one of structure. A cell of twice the area moves HSE06's energy of charge 0 by +0.21 eV and −2 by +0.31 eV, so the values aren't converged to better than that. In a cell of twice the area, charge −1 and −2 relaxed to other bonds, which is part of its change there.", "HSE06": 3.89, "HISS": 4.38, "r²SCAN": 3.49}], "agreement": {"margin": 0.05, "all methods": {"on_each_member's_sign": {"agree": 5, "disagree": 0}, "on_each_pair's_order": {"agree": 9, "disagree": 0, "too_close_to_tell": 1}}, "HISS against HSE06": {"on_each_member's_sign": {"agree": 5, "disagree": 0}, "on_each_pair's_order": {"agree": 9, "disagree": 0, "too_close_to_tell": 1}, "mean_difference": 0.624, "mean_absolute_difference_as_percent_of_the_mean_size": 15.3, "mean_absolute_difference_in_changes_between_members_as_percent_of_their_mean_size": 41.3}, "r²SCAN against HSE06": {"on_each_member's_sign": {"agree": 5, "disagree": 0}, "on_each_pair's_order": {"agree": 9, "disagree": 0, "too_close_to_tell": 1}, "mean_difference": -0.398, "mean_absolute_difference_as_percent_of_the_mean_size": 9.8, "mean_absolute_difference_in_changes_between_members_as_percent_of_their_mean_size": 9.4}}}, {"quantity": "the formation energy of charge −2, in eV, with atoms exchanged with their elements and the Fermi level at the valence edge of Si", "methods_and_checks": ["Plane-wave PAW DFT, with waves that fade out about a cutoff of 510 eV and end at 561, the one k-point (¼, ¼, ¼) and 0.01 eV of Gaussian smearing. The meta-GGA r²SCAN and the screened hybrid HSE06 each relaxed all the atoms, at a fixed lattice. Each cell is a periodic stack of 200 to 350 atoms or so, and a charge's images are corrected for in a model of layered dielectrics. Each charge has the lowest form that a search found near that site with the charge kept at the defect. Where a level lies outside the stack's gap, one of its charges is only metastable, and may lie several eV over a form that gives its carrier to the bands. A layer's band edges are calculated apart, in the same functional on a k-mesh, and lined up by the potential at its inner atoms. They are the bulk material's, and lack a thin layer's confinement, though a monolayer's are those of the lone sheet. A crystal's have r²SCAN's shift from spin–orbit coupling, which nothing else has, and a glass's lie in the tails of its bands. Against 10 measured levels of dangling bonds at Si and SiC under SiO₂, HSE06 was 0.58 eV off on average (28% of the gap). That failed our check, as it did no better between like cases than predicting no change. On Si its +1/0 levels were on average 0.31 eV too low (28%), and its 0/−1 levels 0.13 eV too high (12%). On SiC those of a C adatom over a second-layer C, which may not be the measured centre, were 2.01 eV too high (62%). Against 46 measured levels of main-group defects in bulk crystals, placed in the middle of such stacks' channels, HSE06 gave a value for 43, and was 0.13 eV off on average (7% of the gap). That missed our marks, but beat predicting no change between like cases. Against 24 measured levels of transition metals placed likewise, HSE06 was 0.18 eV off on average (13% of the gap). That passed our check. Against 9 measured levels in insulators, which are less surely assigned, HSE06 gave a value for 7, and was 0.54 eV off on average (8% of the insulator's calculated gap), mostly too low. That missed our marks, but beat predicting no change between like cases. Against 36 measured valence offsets at insulators, HSE06 was 0.73 eV off on average (36% of their size), mostly too low. That missed our marks, but beat predicting no change between like cases. HSE06's isotropic hyperfine couplings were a median of 22% from 9 measured ones. That missed our marks, but beat predicting no change between like cases."], "members": [{"member": "8.6 Å into the Si from interface 1, the upper (001) face of Si under HfSiO₄ (at Si50, which was bonded to four Si)", "note": "In r²SCAN charge +2 lies 0.17 eV lower, by its relaxation alone, once the defect has moved to a site nearby, which isn't counted here. In HSE06's charge −1 a neighbouring Si has moved into the vacant site and left its own, which makes another defect. So a level between such a charge and another joins two different defects. A cell of twice the area moves HSE06's energy of charge −1 by +0.17 eV, so the values aren't converged to better than that.", "HSE06": 5.76, "HISS": 6.92, "r²SCAN": 5.15}, {"member": "4.6 Å into the Si from interface 1, the upper (001) face of Si under HfSiO₄ (at Si73, which was bonded to four Si)", "note": "In r²SCAN charge +2 lies 1.06 eV lower, by its relaxation alone, once the defect has moved to a site nearby, which isn't counted here. In r²SCAN charge +1 lies 0.34 eV lower, by its relaxation alone, once the defect has moved to a site nearby, which isn't counted here. In r²SCAN charge 0 lies 0.79 eV lower, by its relaxation alone, once the defect has moved to a site nearby, which isn't counted here. In r²SCAN charge −1 lies 0.22 eV lower, by its relaxation alone, once the defect has moved to a site nearby, which isn't counted here. In r²SCAN charge −2 lies 0.57 eV lower, by its relaxation alone, once the defect has moved to a site nearby, which isn't counted here. In charge −2 the atoms ended in different forms in HSE06 and r²SCAN, so part of their difference is one of structure. A cell of twice the area moves HSE06's energy of charge +1 by +0.17 eV and −1 by +0.17 eV, so the values aren't converged to better than that.", "HSE06": 5.12, "HISS": 6.27, "r²SCAN": 4.5}, {"member": "1.8 Å into the Si from interface 1, the upper (001) face of Si under HfSiO₄ (at Si90, which was bonded to four Si)", "note": "In r²SCAN charge +2 lies 1.67 eV lower, by its relaxation alone, once the defect has moved to a site nearby, which isn't counted here. In r²SCAN charge −1 lies 0.32 eV lower, by its relaxation alone, once the defect has moved to a site nearby, which isn't counted here. In HSE06's charge +2, +1 and 0 a neighbouring O has moved into the vacant site and left its own, which makes another defect. So a level between such a charge and another joins two different defects. In HSE06's charge −1 and −2 a neighbouring Si has moved into the vacant site and left its own, which makes another defect. So a level between such a charge and another joins two different defects. In HSE06 these atoms have left their sites in the clean stack, by up to 3.3 Å: in charge 0, O107. The energies and levels of such a charge include that rearrangement. In HSE06's charge −1 the defect's rebonding has left Si95 short of a bond, about 4 Å away and 1.7 Å into the Si from interface 1, the upper (001) face of Si under HfSiO₄. In charge −1 an unpaired electron is centred there. A carrier on such an atom counts as staying at the defect, but the place given doesn't follow it there. A cell of twice the area moves HSE06's energy of charge −1 by +0.21 eV and −2 by +0.35 eV, so the values aren't converged to better than that. In a cell of twice the area, charge −1 and −2 relaxed to other bonds, which is part of its change there. ", "HSE06": 4.77, "HISS": 5.67, "r²SCAN": 4.06}, {"member": "0.4 Å into the Si from interface 1, the upper (001) face of Si under HfSiO₄ (at Si101, which was bonded to two O and two Si)", "note": "In HSE06 these atoms have left their sites in the clean stack, by up to 2.5 Å: in charge 0, −1 and −2, O112 and Si219. The energies and levels of such a charge include that rearrangement. In charge −2 the atoms ended in different forms in HSE06 and r²SCAN, so part of their difference is one of structure. A cell of twice the area moves HSE06's energy of charge 0 by +0.21 eV and −2 by +0.31 eV, so the values aren't converged to better than that. In a cell of twice the area, charge −1 and −2 relaxed to other bonds, which is part of its change there.", "HSE06": 4.68, "HISS": 5.52, "r²SCAN": 4.09}], "agreement": {"margin": 0.05, "all methods": {"on_each_member's_sign": {"agree": 4, "disagree": 0}, "on_each_pair's_order": {"agree": 5, "disagree": 0, "too_close_to_tell": 1}}, "HISS against HSE06": {"on_each_member's_sign": {"agree": 4, "disagree": 0}, "on_each_pair's_order": {"agree": 6, "disagree": 0}, "mean_difference": 1.01, "mean_absolute_difference_as_percent_of_the_mean_size": 19.9, "mean_absolute_difference_in_changes_between_members_as_percent_of_their_mean_size": 33.7}, "r²SCAN against HSE06": {"on_each_member's_sign": {"agree": 4, "disagree": 0}, "on_each_pair's_order": {"agree": 5, "disagree": 0, "too_close_to_tell": 1}, "mean_difference": -0.632, "mean_absolute_difference_as_percent_of_the_mean_size": 12.4, "mean_absolute_difference_in_changes_between_members_as_percent_of_their_mean_size": 10.3}}}, {"quantity": "the level 0/−2, in eV over the valence edge of Si", "methods_and_checks": ["Plane-wave PAW DFT, with waves that fade out about a cutoff of 510 eV and end at 561, the one k-point (¼, ¼, ¼) and 0.01 eV of Gaussian smearing. The meta-GGA r²SCAN and the screened hybrid HSE06 each relaxed all the atoms, at a fixed lattice. Each cell is a periodic stack of 200 to 350 atoms or so, and a charge's images are corrected for in a model of layered dielectrics. Each charge has the lowest form that a search found near that site with the charge kept at the defect. Where a level lies outside the stack's gap, one of its charges is only metastable, and may lie several eV over a form that gives its carrier to the bands. A layer's band edges are calculated apart, in the same functional on a k-mesh, and lined up by the potential at its inner atoms. They are the bulk material's, and lack a thin layer's confinement, though a monolayer's are those of the lone sheet. A crystal's have r²SCAN's shift from spin–orbit coupling, which nothing else has, and a glass's lie in the tails of its bands. Against 10 measured levels of dangling bonds at Si and SiC under SiO₂, HSE06 was 0.58 eV off on average (28% of the gap). That failed our check, as it did no better between like cases than predicting no change. On Si its +1/0 levels were on average 0.31 eV too low (28%), and its 0/−1 levels 0.13 eV too high (12%). On SiC those of a C adatom over a second-layer C, which may not be the measured centre, were 2.01 eV too high (62%). Against 46 measured levels of main-group defects in bulk crystals, placed in the middle of such stacks' channels, HSE06 gave a value for 43, and was 0.13 eV off on average (7% of the gap). That missed our marks, but beat predicting no change between like cases. Against 24 measured levels of transition metals placed likewise, HSE06 was 0.18 eV off on average (13% of the gap). That passed our check. Against 9 measured levels in insulators, which are less surely assigned, HSE06 gave a value for 7, and was 0.54 eV off on average (8% of the insulator's calculated gap), mostly too low. That missed our marks, but beat predicting no change between like cases. Against 36 measured valence offsets at insulators, HSE06 was 0.73 eV off on average (36% of their size), mostly too low. That missed our marks, but beat predicting no change between like cases. HSE06's isotropic hyperfine couplings were a median of 22% from 9 measured ones. That missed our marks, but beat predicting no change between like cases."], "members": [{"member": "1.8 Å into the Si from interface 1, the upper (001) face of Si under HfSiO₄ (at Si90, which was bonded to four Si)", "note": "In r²SCAN charge +2 lies 1.67 eV lower, by its relaxation alone, once the defect has moved to a site nearby, which isn't counted here. In r²SCAN charge −1 lies 0.32 eV lower, by its relaxation alone, once the defect has moved to a site nearby, which isn't counted here. In HSE06's charge +2, +1 and 0 a neighbouring O has moved into the vacant site and left its own, which makes another defect. So a level between such a charge and another joins two different defects. In HSE06's charge −1 and −2 a neighbouring Si has moved into the vacant site and left its own, which makes another defect. So a level between such a charge and another joins two different defects. In HSE06 these atoms have left their sites in the clean stack, by up to 3.3 Å: in charge 0, O107. The energies and levels of such a charge include that rearrangement. In HSE06's charge −1 the defect's rebonding has left Si95 short of a bond, about 4 Å away and 1.7 Å into the Si from interface 1, the upper (001) face of Si under HfSiO₄. In charge −1 an unpaired electron is centred there. A carrier on such an atom counts as staying at the defect, but the place given doesn't follow it there. A cell of twice the area moves HSE06's energy of charge −1 by +0.21 eV and −2 by +0.35 eV, so the values aren't converged to better than that. In a cell of twice the area, charge −1 and −2 relaxed to other bonds, which is part of its change there. ", "HSE06": 0.91, "TASK": 0.42, "r²SCAN": 0.57}, {"member": "0.4 Å into the Si from interface 1, the upper (001) face of Si under HfSiO₄ (at Si101, which was bonded to two O and two Si)", "note": "In HSE06 these atoms have left their sites in the clean stack, by up to 2.5 Å: in charge 0, −1 and −2, O112 and Si219. The energies and levels of such a charge include that rearrangement. In charge −2 the atoms ended in different forms in HSE06 and r²SCAN, so part of their difference is one of structure. A cell of twice the area moves HSE06's energy of charge 0 by +0.21 eV and −2 by +0.31 eV, so the values aren't converged to better than that. In a cell of twice the area, charge −1 and −2 relaxed to other bonds, which is part of its change there.", "HSE06": 1.22, "HISS": 1.51, "TASK": 0.94, "r²SCAN": 0.9}]}]}